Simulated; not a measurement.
{"formula": "Y2ZrIr4Ge3", "space_group": "P-4m2", "property": "plasma frequency and Fermi velocity", "method": {"name": "r²SCAN", "program": "The DFT code and BoltzTraP2 26.3.1", "known_error": "In our tests on 28 metals, its plasma frequencies missed the measured ones by 13% in the median and were mostly too high, most of all in the magnets Fe and FeSn, at 1.7 and 2.6 times the measured."}, "notes": ["BoltzTraP2 interpolated the bands from 126 irreducible k-points. The sums over the Fermi surface are at 300 K, without spin–orbit coupling. The plasma frequency is Drude's, unscreened. All electrons are taken to have one mean free path λ, which isn't calculated. Correlations that make electrons heavier are left out."], "values": {"plasma_frequency_eV": 3.0, "rms_fermi_velocity_1e5_m_per_s": 3.97, "resistivity_times_mean_free_path_1e-16_ohm_m2": 22.7, "lowest_plasma_frequency_eV": 2.35, "highest_plasma_frequency_eV": 3.27, "resistivity_times_mean_free_path_along_best_axis_1e-16_ohm_m2": 19.1, "resistivity_times_mean_free_path_along_worst_axis_1e-16_ohm_m2": 36.0}, "structure": {"cell": {"a": 4.107, "c": 10.959}, "sites": [["Y", "2g", 0, 0.5, 0.2705], ["Zr", "1a", 0, 0, 0], ["Ir", "1c", 0.5, 0.5, 0.5], ["Ir", "1d", 0, 0, 0.5], ["Ir", "2g", 0, 0.5, 0.848], ["Ge", "1b", 0.5, 0.5, 0], ["Ge", "2g", 0, 0.5, 0.6263]], "relaxed_in": "r²SCAN", "starting_structure": "a calculated one from the Alexandria database"}, "ground_state": {"method": "r²SCAN", "program": "dft", "energy_above_hull_meV_per_atom": 53, "magnetic_order": "none"}, "notes_on_the_results": {"notes": ["The plasma frequency is 3.27 eV in the ab plane and 2.35 along c, with a root mean square of 3.00. On their own k-mesh, these sums have 0.40 states per eV and atom at the Fermi level.", "The resistivity times λ is 19.1 × 10⁻¹⁶ Ω m² in the ab plane and 36.0 along c, with a harmonic mean of 22.7."]}, "run_times": {"this_property": ["r²SCAN single point with band energies (10 atoms, 256 k-points, bands at 50 k-points): 21 s on 4 vCPUs (AMD EPYC).", "r²SCAN single point with band energies, 2 runs (10 atoms, 256 k-points): 11 s (bands at 126 k-points) and 16 s (bands at 320 k-points) on 16 vCPUs (AMD EPYC).", "BoltzTraP2, band interpolation and Boltzmann transport, 2 runs (10 atoms, 6 bands): 2 s (50 irreducible k-points) and 4 s (126 irreducible k-points) on 4 vCPUs (AMD EPYC).", "Together these used 9.0 vCPU-minutes."]}}